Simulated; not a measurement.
{"formula": "Na2CdNiF6", "space_group": "P2_1/c", "property": "magnetic ordering temperature, exchange couplings and magnons", "method": {"name": "r²SCAN+U (U = 2.4 eV on Ni) fit to collinear orders' energies, with a classical Monte Carlo", "program": "The DFT code and UppASD 6.0.2", "known_error": "On oxides and fluorides with a U it was mostly too low, and came within a quarter of the measured ordering temperature for 7 of 9 in our first test but only 1 of 11 in a second, where it gave 0.1 to 2 times the measured one, and it was far too high for a ferromagnetic iodide."}, "notes": ["These values belong to the calculated collinear order, which may well not be the real one, and another order would have others.", "The couplings are from the energies of collinear orders, with the relaxed crystal held. 17 runs were made, in cells of up to 40 atoms. The k-meshes have 18 to 36 points.", "The model leaves out anisotropy, which can hold a collinear order against a small gain.", "The Curie–Weiss temperature is much rougher than an ordering temperature, and can have the wrong sign where couplings compete.", "A coupling's neighbours are the number of such pairs that an atom of its first site has, on average.", "With the same couplings, quantum spins S would have mean-field and Curie–Weiss temperatures (S + 1)/S times as large as these classical ones.", "With a U the couplings and magnons may still be too strong. Classical spins order too low, which can hide that in the temperature.", "The remaining notes are on the crystal's structure and ground state.", "In our tests on five chlorides and bromides, the gap in r²SCAN with a U was up to 1.5 eV too narrow. We have tested no fluoride, whose gap may be several eV too narrow.", "r²SCAN+U can choose the wrong magnetic order, or give one to a crystal that really has none."], "caution": "Some of these results are doubtful; see the notes after them.", "structure": {"cell": {"a": 5.486, "b": 5.752, "c": 9.615, "beta": 124.32}, "sites": [["Na", "4e", 0.2694, 0.0641, 0.7494], ["Cd", "2a", 0, 0, 0], ["Ni", "2d", 0.5, 0, 0.5], ["F", "4e", 0.1388, 0.0575, 0.265], ["F", "4e", 0.2662, 0.6821, 0.0628], ["F", "4e", 0.3962, 0.2075, 0.0707]], "relaxed_in": "r²SCAN+U (U = 2.4 eV on Ni)", "starting_structure": "a calculated one from the Alexandria database"}, "values": {"neel_temperature_K": null, "mean_field_temperature_K": null, "curie_weiss_temperature_K": -3.9, "model_keeps_the_order": false, "magnon_bandwidth_meV": null, "mean_spins_with_what_they_induce_μB": {"Ni": 2.0}, "chief_couplings": [{"pair": "Ni–Ni", "distance_Å": 5.49, "neighbours": 2, "spins": "parallel", "J_meV": -0.07}, {"pair": "Ni–Ni", "distance_Å": 5.6, "neighbours": 4, "spins": "opposed", "J_meV": -0.07}, {"pair": "Ni–Ni", "distance_Å": 5.63, "neighbours": 4, "spins": "opposed", "J_meV": -0.08}, {"pair": "Ni–Ni", "distance_Å": 5.75, "neighbours": 2, "spins": "parallel", "J_meV": -0.16}, {"pair": "Ni–Ni", "distance_Å": 7.95, "neighbours": 2, "spins": "parallel", "J_meV": 0.01}, {"pair": "Ni–Ni", "distance_Å": 7.95, "neighbours": 2, "spins": "parallel", "J_meV": 0.0}]}, "ground_state": {"method": "r²SCAN+U", "program": "dft", "energy_above_hull_meV_per_atom": 20, "magnetic_order": "antiferromagnetic"}, "notes_on_the_results": {"notes": ["They are fitted to E = −Σ J e·e over pairs of unit vectors, so a positive J favours parallel spins. There are 6 couplings, out to 7.9 Å, which take in those of longer bonds. The fit has no separate term for one bond within that reach, at 7.95 Å, so its coupling is either missing or taken in by others. The fit misses the energies by 0.00 meV per spin, where those energies span 0.74 meV per spin. One of the orders lies 0.17 meV per spin below the calculated order.", "All of one atom's couplings add up to: Ni +0.15 meV. In such a sum each counts as positive where it favours this order. In the model, parallel spins lie 0.58 meV per spin above this order, with the structure held.", "Cooled in UppASD, the model ends in another collinear order, 0.16 meV per spin below this order. That gain is 69.2% of the cooled state's energy. In that state the Ni–Ni pairs at 5.63 Å that are opposed in this order have a mean cosine of 0.00, and the Ni–Ni pairs at 5.75 Å that are parallel in this order have a mean cosine of −1.00.", "In a classical Monte Carlo (UppASD) the cooled state orders at 0.84 K, against 1.8 K in mean field. Since that state isn't the collinear order that was calculated, neither of its temperatures is given as a value. In one direction the order has next to no stiffness, so the Monte Carlo's figure depends much on the shape of the sample that was simulated, and isn't given as a value."]}, "run_times": {"this_property": ["r²SCAN+U single point, 16 runs (spin-polarised): from 7 s (20 atoms, 36 k-points) to 38 s (40 atoms, 24 k-points) on 16 vCPUs, summing to 5.8 min.", "r²SCAN+U single point (20 atoms, 36 k-points, spin-polarised): 12 s on 4 vCPUs (AMD EPYC).", "UppASD, classical Heisenberg Monte Carlo temperature scan with the model's ground state (2 spins and 16 couplings per cell, supercells of some thousands of spins): 27 s on 16 vCPUs (AMD EPYC).", "Together these used 1.7 vCPU-hours."]}}